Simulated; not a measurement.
{"step": "Si3H8* → SiH3SiH2* + SiH3*", "covered_by": "PF3*, 2 in the cell, or 1.8 a nm²", "face": "CoSi₂(111)", "about": "Part of a network of reactions for the thermal atomic layer deposition of CoSi2 on itself. The slab was cut from the crystal at rev-vdW-DF2's lattice (a = 5.349 Å), and is 10.7 Å thick, with its lowest 50% of atoms held and Si outermost. In rev-vdW-DF2 it had the lowest surface energy of 18 endings of 9 low-index faces that aren't polar, each in its smallest cell, at chemical potentials midway between those of the film's equilibria with its two neighbouring solids. In rev-vdW-DF2's tests of this slab with Cl, CO and an adatom, a finer k-mesh than the energies' moved an energy of adsorption by up to 0.02 eV (1.6%), a wider cell (where the site was the same) by 0.01 eV (1.2%), and more held layers by 0.09 eV (7.5%), where the percentages are of those energies' mean size.", "method": "Plane-wave PAW DFT in our DFT code. rev-vdW-DF2 made the structures and vibrations, from starts that learned potentials proposed, and r²SCAN+rVV10, optB88-vdW and RPBE are single points on those structures. optB88-vdW is close kin to rev-vdW-DF2, so their agreement shows little. RPBE has no dispersion, so it binds large fragments too weakly, to the slab and to each other. A star marks what is adsorbed. Energies are electronic, with no zero-point energy unless they say so. PET-MAD ran with D3 dispersion. The slab is Co36Si72, with its lowest 54 atoms held, in a cell of 1.12 nm² by 30 Å, with a dipole correction. Its k-mesh is 2×2 shifted for structures and 3×3 shifted for energies, which are extrapolated from a Gaussian smearing of 0.2 eV. Each energy had a search for lower electronic states. rev-vdW-DF2's also tested for a magnet, and the other methods have spin only where it found one. In a bond or a structure the slab's atoms are marked (s) and the layer's (l), and z is from the slab's highest atom under the layer alone. Atoms count as bonded within 1.22 times the sum of their covalent radii plus 0.1 Å, and hollows of different stacking aren't told apart. Wavenumbers are with the slab held still, so by the reduced mass the stretch of a bond to one of its atoms is too low, by up to about half where that atom is much the lighter. The layer is held still too, so the stretch of a heavy atom's bond to one of its light atoms can be several times too low. The layer's copies are spectators, and whatever the equation names is added to them. Every structure has that same count, which stay whole on the slab but are arranged anew, and its energy is taken against the layer alone, as its own search arranged it, which needn't be the lowest way. What is added can squeeze the spectators into the rest of a small cell, which can cost more than on a wide face at this coverage. Only a metal atom that is added, bare or in a complex, may bond to spectators, and not if one of its ligands is their like. Any other bond to one counts as another species, and so as another step. Whether such a layer would form, or last at a process's temperature, isn't tested here. Each reactant and product is at its lowest found, in a cell of its own with the whole layer. But Si3H8* was sought by landing the free molecule, so a lower form may lie behind a barrier. A path may pass through such a form, and the values still count from the given one.", "the_layer_alone_in_rev-vdW-DF2": {"copies_by_their_bonds": {"P to 1 Co": 2}}, "search": "The learned potential PET-MAD began 18 scans and 40 guesses with the bonds half made, tried tops in 96 further arrangements of the spectators, and refined the lowest. DFT tried 1 of its lowest paths, and a lower one may exist. Moves between sites, of the spectators too, are taken to be faster than the step.", "known_errors": ["Against 15 barriers of small molecules on Ru, Rh, Ir and NiAl, derived from measurements (three are those of functionals that match molecular beams, one of them RPBE), the mean absolute error was 0.41 eV (46% of the mean size) in rev-vdW-DF2, 0.50 (55%) in r²SCAN+rVV10, 0.35 (39%) in optB88-vdW and 0.16 (18%) in RPBE. On average rev-vdW-DF2 put the 7 from the gas 0.56 eV (77%) too low, the 5 splittings on the surface 0.29 eV (31%) too low and the 3 recombinations 0.28 eV (22%) too high. In rev-vdW-DF2, 29 differences between them of over 0.2 eV (0.87 on average) were 58% off, and 86% had the right sign. So rev-vdW-DF2 missed our pass mark (0.2 eV and 25%, with differences under 50% off and 85% right in sign). RPBE met it. Trends between faces are barely tested. No measured case had a halogen, a precursor or a large ligand, or was on Mo or a silicide.", "That check is of clean faces. Among spectators only two values were checked, water's binding among O on Ru and CO's barrier to burning among O on Rh (with 0.44 of a layer, against the measured 0.5), and the mean absolute error was 0.18 eV (20% of the mean size) in rev-vdW-DF2, 0.33 (37%) in r²SCAN+rVV10, 0.18 (21%) in optB88-vdW and 0.27 (30%) in RPBE. These are too few for a pass.", "A lower arrangement may exist. A fragment that is no step's reactant has seldom had such a start.", "Of 161 random states and tops on covered faces, a search twice as long from another seed found one lower by over 0.1 eV for 29 (18%), by 1.12 eV at most, and only a higher one for 25. It found one for 1 of the 2 that had none.", "In 14 random cases with no spin in the narrower cells, VASP's r²SCAN+rVV10 gave the saddles' heights over their two ends within 0.008 eV of this program's on average (1.0% of their mean size), and 0.04 eV at worst."], "outcome": "The top is a saddle that was converged on DFT's forces, with a negative curvature along its mode. DFT relaxations from its two sides gave the structures before and after it. Those could stop at 0.05 eV/Å, so either may be a shelf and no true minimum.", "top_above_the_reactants_eV": {"covered": {"rev-vdW-DF2": 0.83, "r²SCAN+rVV10": 0.81, "optB88-vdW": 0.96, "RPBE": 1.15, "range": "0.34 eV, 36% of their mean size (0.15 eV without RPBE)"}, "clean": {"rev-vdW-DF2": 0.76, "r²SCAN+rVV10": 0.73, "optB88-vdW": 0.88, "RPBE": 0.97}}, "top_above_the_free_molecule_eV": {"covered": {"rev-vdW-DF2": 0.22, "r²SCAN+rVV10": 0.23, "optB88-vdW": 0.2, "RPBE": 1.45, "range": "1.25 eV, 238% of their mean size (0.03 eV without RPBE)", "signs": "agree"}, "clean": {"rev-vdW-DF2": 0.24, "r²SCAN+rVV10": 0.24, "optB88-vdW": 0.26, "RPBE": 1.26}}, "top_above_the_products_eV": {"covered": {"rev-vdW-DF2": 2.08, "r²SCAN+rVV10": 2.51, "optB88-vdW": 1.92, "RPBE": 2.19, "range": "0.59 eV, 27% of their mean size (0.59 eV without RPBE)"}, "clean": {"rev-vdW-DF2": 2.59, "r²SCAN+rVV10": 3.16, "optB88-vdW": 2.3, "RPBE": 2.45}}, "reaction_energy_eV": {"covered": {"rev-vdW-DF2": -1.25, "r²SCAN+rVV10": -1.7, "optB88-vdW": -0.96, "RPBE": -1.04, "range": "0.74 eV, 60% of their mean size (0.74 eV without RPBE)", "signs": "agree"}, "clean": {"rev-vdW-DF2": -1.83, "r²SCAN+rVV10": -2.43, "optB88-vdW": -1.42, "RPBE": -1.48}}, "rise_of_the_top_from_the_clean_face_eV": {"rev-vdW-DF2": -0.02, "r²SCAN+rVV10": 0.0, "optB88-vdW": -0.05, "RPBE": 0.19, "range": "0.24 eV, of values near zero (0.05 eV without RPBE)", "signs": "differ, but only by RPBE's"}, "rates": {"about": "By transition-state theory, at kT/h over the highest in free energy of the top and the two sides, with no tunnelling, diffusion or count of equivalent paths. Where two fragments meet, a constant is per site, and is to be multiplied by both coverages. The adsorbate's atoms vibrate harmonically on a rigid slab, with imaginary modes and those under 50 cm⁻¹ raised to that, which understates the entropy of what is loosely bound. They leave out the layer's own vibrations and the entropy of its arrangements.", "°C": [200, 300, 400], "forward": {"rev-vdW-DF2_zero_point_change_to_the_top_eV": -0.01, "rev-vdW-DF2_prefactor_over_the_top_at_300_°C_per_s": "1.9e+11", "log10_rate_constant_per_s": {"rev-vdW-DF2": [2.6, 4.1, 5.1], "r²SCAN+rVV10": [2.8, 4.3, 5.3], "optB88-vdW": [1.2, 2.9, 4.2], "RPBE": [-0.8, 1.3, 2.7], "range": [3.6, 3.0, 2.6], "range_without_RPBE": [1.6, 1.4, 1.1]}}, "backward": {"rev-vdW-DF2_zero_point_change_to_the_top_eV": 0.01, "rev-vdW-DF2_prefactor_over_the_top_at_300_°C_per_s": "3.5e+12", "log10_rate_constant_per_s": {"rev-vdW-DF2": [-9.7, -5.8, -3.1], "r²SCAN+rVV10": [-14.3, -9.6, -6.3], "optB88-vdW": [-8.1, -4.5, -1.9], "RPBE": [-11.0, -6.8, -3.9], "range": [6.2, 5.1, 4.4], "range_without_RPBE": [6.2, 5.1, 4.4]}}, "from_the_gas": {"about": "Of an ideal gas that is trapped at every collision, and then either leaves or takes this step, on 15 sites a nm². It assumes a free way to where the path begins, which may be a ready hole in the layer, so the real chance may be orders of magnitude lower.", "collisions_per_site_and_s_at_10_Pa": [8400.0, 7600.0, 7000.0], "log10_chance_per_collision_if_the_way_in_is_free": {"rev-vdW-DF2": [-7.9, -7.3, -6.9], "r²SCAN+rVV10": [-8.0, -7.5, -7.0], "optB88-vdW": [-7.7, -7.2, -6.8], "RPBE": [-21.0, -18.2, -16.1], "range": [13.3, 11.0, 9.3], "range_without_RPBE": [0.3, 0.3, 0.2]}}}, "in_rev-vdW-DF2": {"apart": {"Si3H8*": "it lies clear of the slab", "SiH3SiH2*": "Si to 1 Co and 1 Si; H to 1 Si", "SiH3*": "Si to 1 Co and 3 Si"}, "along_the_path": {"before": {"eV_against_the_top_on_the_structures_mesh": -0.83, "parting_Si5–Si8_Å": 2.35, "bonded": "it lies clear of the slab"}, "top": {"eV_against_the_top_on_the_structures_mesh": 0.0, "parting_Si5–Si8_Å": 2.62, "bonded": "Si to 1 Si (×2)"}, "after": {"eV_against_the_top_on_the_structures_mesh": -1.25, "parting_Si5–Si8_Å": 3.52, "bonded": "Si to 1 Si; Si to 1 Co and 2 Si; H to 1 Si"}}, "at_the_top": {"bonds_to_the_slab_Å": {"Si5–Si(s)": [2.56], "Si8–Si(s)": [2.73]}, "own_bonds_Å": {"Si1–H2": 1.5, "Si1–H3": 1.49, "Si1–H4": 1.5, "Si1–Si5": 2.36, "Si5–H6": 1.51, "Si5–H7": 1.5, "Si5–Si8": 2.62, "Si8–H9": 1.49, "Si8–H10": 1.51, "Si8–H11": 1.48}, "bader_charge_e": 0.12, "bader_charges_e": {"Si1": 2.0, "Si5": 1.22, "Si8": 1.96}, "work_function_eV": {"the_layer_alone": 5.28, "with_it": 5.0}, "wavenumbers_cm-1": "156i 44 59 97 113 125 136 152 236 317 403 436 458 467 491 498 596 664 787 835 863 885 901 903 931 1926 2034 2094 2116 2126 2144 2151 2203", "to_the_nearest_spectators_Å": ["Si8–F(l) 3.30", "Si8–F(l) 3.53"], "structure_Å": "Si1 0.00 0.00 3.47; H2 -0.20 0.04 4.95; H3 0.95 -1.10 3.12; H4 0.59 1.30 3.01; Si5 -2.08 -0.29 2.39; H6 -2.38 1.00 1.65; H7 -3.23 -0.48 3.33; Si8 -1.71 -2.88 2.52; H9 -0.31 -3.29 2.17; H10 -1.65 -2.37 3.94; H11 -2.68 -4.00 2.55; Si(s) -2.20 -1.58 0.17; F(l) -5.00 -2.95 2.63; F(l) -1.47 -6.41 2.60"}}, "notes": ["In RPBE the reactant lies above the free molecule at this structure, so barriers and rates from that state mean little there."], "doubts": ["Some of these results are doubtful; see the notes after them."], "notes_on_the_results": {"doubts": ["In rev-vdW-DF2 1 of 6 starts of SiH3SiH2* didn't stay as they were. The lowest of those became SiH2SiH2* + H*, 0.10 eV below the given state, which may be short-lived.", "SiH3SiH2* on the clean face is 0.34 eV higher in rev-vdW-DF2 in the lowest pose found with no bond past the usual limit."]}, "run_times": ["a search for a fragment's layers with the learned potential PET-MAD (144 atoms): 6,274 s on 16 vCPUs (AMD EPYC).", "anneals by molecular dynamics, and relaxations with a learned potential, and not DFT (116 atoms): 152 s on one shared H100.", "relaxations with a learned potential, and not DFT (116 atoms): 1 s on one shared H100.", "rev-vdW-DF2 relaxation of a slab in our DFT code, 3 runs (116 atoms): 50 to 92 s each on 16 vCPUs (AMD EPYC, Intel Xeon).", "rev-vdW-DF2 single point on a slab in our DFT code, with a search for lower electronic states, 4 runs (116 to 127 atoms): 32 to 415 s each on 16 vCPUs (AMD EPYC).", "a search for a fragment's poses with the learned potential PET-MAD (119 atoms): 894 s on 16 vCPUs (AMD EPYC).", "a search for a step's saddles with the learned potential PET-MAD, 2 runs (119 to 127 atoms): 3,535 to 4,772 s each on 16 vCPUs (AMD EPYC).", "a search for a fragment's poses among spectators with the learned potential PET-MAD (127 atoms): 823 s on 16 vCPUs (Intel Xeon).", "rev-vdW-DF2 search for a saddle and its ends in our DFT code, with the learned potential PET-MAD choosing the steps (127 atoms): 589 s on 16 vCPUs (AMD EPYC).", "r²SCAN+rVV10 single point on a slab in our DFT code, with a search for lower electronic states, 2 runs (116 to 127 atoms): 309 to 388 s each on 16 vCPUs (AMD EPYC, Intel Xeon).", "optB88-vdW single point on a slab in our DFT code, with a search for lower electronic states, 2 runs (116 to 127 atoms): 61 to 89 s each on 16 vCPUs (AMD EPYC, Intel Xeon).", "RPBE single point on a slab in our DFT code, with a search for lower electronic states, 2 runs (116 to 127 atoms): 53 to 74 s each on 16 vCPUs (AMD EPYC).", "rev-vdW-DF2 force constants of an adsorbate by finite differences in our DFT code, 2 runs (127 atoms): 678 to 725 s each on 16 vCPUs (AMD EPYC, Intel Xeon)."]}